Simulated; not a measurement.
{"film": "amorphous WO₃", "guest": "Mg", "charge": "+2", "method": "Plane-wave PAW DFT in our DFT code, at Γ, in fixed periodic cells with one added atom of the guest. Many starts were proposed by a learned potential, and r²SCAN found every structure here, with a cutoff of 330 eV, coarse grids and a held total spin. Energies are single points at those structures, with a free spin and the program's search for lower electronic states, in r²SCAN, r²SCAN+rVV10 and PBEsol at 570 eV, and in HSE06 and DD-PBE0 at 510 eV. (The cutoffs are smooth, and the program's warnings quote their upper ends, 10% higher.) Another method may prefer another site, spin or path than r²SCAN's. DD-PBE0 is PBE0 with 1/ε∞ of exact exchange, here 0.29. A full shell with a wide gap was tested for a magnetic state only in r²SCAN. There is no spin–orbit coupling, and no thermal or zero-point term. A cell's highest filled and lowest empty Kohn–Sham levels are given where they lie at the guest, shifted for its images, which can put them outside the gap.", "cells": "The film is modelled by 6 periodic cells, with no surface, which were chosen from 7 for a low energy and a wide gap. First the learned potential PET-MAD-S 1.6 quenched them from the melt at a median rate of about 70 K/ps, with springs to keep hot anions from pairing. r²SCAN, in an earlier build of our DFT code, then aged each by keeping whichever of over 100 local disturbances lowered it, and r²SCAN+rVV10 relaxed it to zero stress. The cells that are wide enough to use are open ones, with large voids and many terminal O. This record uses 2 of them.", "check_against_measurements": "This film and charge haven't been checked. In the method's main check, which it missed, singly charged ions' barriers in SiO₂ and As₂Se₃ were about a quarter too low. Six looser comparisons were from 56% too low to 31% too high, and four disputed or doubtful measurements were missed by factors of 2 to 9.", "known_errors": "Cells' barriers scatter by a median 21% of their mean. A missed chain leaves a barrier too high, and a missed site too low. Searched twice as hard from another seed, 11 barriers under 2.8 eV moved by a mean of 7% (37% at worst). Higher ones are usually too high: 11 moved by a mean of 12% (39% at worst), mostly downwards. The RPA, at r²SCAN's structures, differed from 113 full shells' barriers by a mean of 4%, and VASP's r²SCAN from 14 barriers by 1%. In cells four times as large, 9 barriers at charge +1 moved by a mean of 1.4%, and 3 other saddles weren't found again. Real films have rarer and deeper traps, and other defects, than a few small cells do.", "film_alone": {"atoms_in_a_cell": {"O": 81, "W": 27}, "density_g_per_cm3": 5.0, "gap_at_Γ_eV": {"r²SCAN": 2.71, "r²SCAN+rVV10": 2.71, "PBEsol": 2.35, "HSE06": 3.7, "DD-PBE0": 4.81}}, "definitions": "A cell's barrier is the highest top on the lowest chain of hops found that takes the guest from its lowest site to a site at least 10 Å away, and counts from the lowest site. The search, in r²SCAN, pulled the guest from the low sites in many directions, ran elastic bands between some of them, converged the saddles that mattered, and relaxed to both sides of each. The other methods were run only at the first site and r²SCAN's one or two highest tops, so they can miss their own highest. It's that atom's own barrier, with no field and no other defect. The charge is the whole cell's, and the barrier has no correction for its images. The film's strain energy is that of its atoms as they stand, with the guest taken away, over the untouched film. Its lasting change compares the last site with the first, each emptied and relaxed. Two of the film's atoms count as bonded up to 0.33 Å over their covalent radii's sum, unless both are Si, Ge, B or P and they share two or more N, O or C neighbours. A bond is listed as broken or made only if their distance also changes by over 0.5 Å, and a metal's contacts with metals, Si or Ge aren't listed.", "this_charge's_mean_energy_over_the_stablest_at_mid-gap_eV": {"r²SCAN": 0.0, "HSE06": 0.0}, "methods_spread_percent_of_r²SCAN's": 5, "methods_agree_on_the_cells'_order": false, "rates": {"about": "log₁₀ of the rate a second of such a move, from each method's mean barrier, with an assumed prefactor of 10¹³ a second, no field, and the film and the charge unchanged. An error of 0.2 eV is 1.5 powers of ten at 400 °C.", "100 °C": {"r²SCAN": -14.7, "r²SCAN+rVV10": -15.1, "PBEsol": -13.6, "HSE06": -14.7, "DD-PBE0": -15.0, "r²SCAN's_slowest_and_fastest_cells": [-15.2, -14.1]}, "400 °C": {"r²SCAN": -2.3, "r²SCAN+rVV10": -2.6, "PBEsol": -1.7, "HSE06": -2.3, "DD-PBE0": -2.5, "r²SCAN's_slowest_and_fastest_cells": [-2.7, -2.0]}}, "by_cell": {"cell 1": {"search": "8 paths that a learned potential proposed, 330 pulls and 8 bands met 140 sites and 41 converged saddles, in 15,840 force calls, of which the last 4,020 gained little or nothing. It had gone on from a lower site that was found after it first ended.", "r²SCAN": {"lowest_site": {"film's_bonds_changed": {"broken": {"W–O": 11}, "made": {"W–O": 9}}, "neighbours_Å": "O 1.98, O 2.00, O 2.02, O 2.06, O 2.07", "guest's_Bader_charge_e": 1.79, "cell's_moment_μB": 0, "film's_strain_energy_eV": 0.93, "atoms_within_3.6_Å_of_the_guest_xyz": "O -0.90 -1.72 0.36; O 0.50 1.91 0.35; O -1.05 0.15 -1.72; O 0.80 -0.34 1.87; O 1.87 -0.30 -0.84; W 2.16 2.38 0.04; W -0.54 -3.32 0.93; O 1.42 -3.05 1.00; O 2.82 1.38 1.63; W 2.31 -0.01 2.68"}, "highest_top": {"distance_from_the_lowest_site_Å": 3.2, "film's_bonds_changed_since_then": {"broken": {"W–O": 1}, "made": {"W–O": 1}}, "neighbours_Å": "O 1.85, O 1.92", "guest's_Bader_charge_e": 1.81, "cell's_moment_μB": 0, "film's_strain_energy_eV": 1.34, "atoms_within_3.6_Å_of_the_guest_xyz": "O 1.82 -0.33 0.14; O -0.60 1.51 -1.02; O 0.39 1.12 2.41; O -0.28 -2.18 -1.56; O 0.96 1.21 -3.15; W -0.47 2.42 -2.55; W 3.56 -0.41 -0.19"}, "hops": [{"top_eV": 1.51, "neighbours_at_the_top_Å": "O 1.92, O 1.95, O 2.08, O 2.39, O 2.59", "next_site_eV": 1.31, "guest_moves_Å": 2.7, "film's_largest_move_Å": 0.9, "lesser_sites_passed": 1}, {"top_eV": 2.09, "neighbours_at_the_top_Å": "O 1.85, O 1.92", "next_site_eV": 0.3, "neighbours_there_Å": "O 2.02, O 2.03, O 2.06, O 2.08, O 2.12", "guest_moves_Å": 3.9, "film's_largest_move_Å": 2.0, "lesser_sites_passed": 3}, {"top_eV": 0.83, "next_site_eV": 0.5, "guest_moves_Å": 0.2, "film's_largest_move_Å": 2.4}, {"top_eV": 1.63, "neighbours_at_the_top_Å": "O 1.93, O 1.96, O 1.97", "next_site_eV": 1.43, "guest_moves_Å": 3.6, "film's_largest_move_Å": 1.9, "lesser_sites_passed": 3}, {"top_eV": 2.04, "neighbours_at_the_top_Å": "O 1.95, O 1.99, O 1.99", "next_site_eV": 1.13, "neighbours_there_Å": "O 1.97, O 2.03, O 2.06, O 2.06", "guest_moves_Å": 2.7, "film's_largest_move_Å": 1.0, "lesser_sites_passed": 1}, {"top_eV": 1.35, "neighbours_at_the_top_Å": "O 1.94, O 1.98, O 1.98", "next_site_eV": 0.77, "neighbours_there_Å": "O 1.96, O 1.97, O 1.98, O 2.03", "guest_moves_Å": 1.5, "film's_largest_move_Å": 1.0}], "film's_bonds_changed_at_the_end": {"broken": {"W–O": 1}, "made": {"W–O": 1}}, "lasting_change_in_the_film_eV": 0.0}}, "cell 2": {"search": "6 paths that a learned potential proposed, 636 pulls and 15 bands met 364 sites and 79 converged saddles, in 37,755 force calls, of which the last 986 gained little or nothing. It had gone on from a lower site that was found after it first ended.", "r²SCAN": {"lowest_site": {"film's_bonds_changed": {"broken": {"W–O": 10}, "made": {"W–O": 8}}, "neighbours_Å": "O 1.96, O 1.98, O 1.99, O 2.03", "guest's_Bader_charge_e": 1.8, "cell's_moment_μB": 0, "film's_strain_energy_eV": 0.84, "atoms_within_3.6_Å_of_the_guest_xyz": "O 1.25 -0.88 1.22; O -1.44 0.35 1.32; O 0.43 1.94 0.04; O -0.67 -1.70 -0.88; O 3.12 0.09 -0.93; W -1.01 -3.34 -0.37; W 1.57 -1.31 2.89"}, "highest_top": {"distance_from_the_lowest_site_Å": 7.8, "film's_bonds_changed_since_then": {"broken": {"W–O": 1}, "made": {"W–O": 2}}, "guest's_Bader_charge_e": 1.8, "cell's_moment_μB": 0, "film's_strain_energy_eV": 1.2}, "hops": [{"top_eV": 0.93, "neighbours_at_the_top_Å": "O 1.95, O 2.00, O 2.04, O 2.13", "next_site_eV": 0.28, "neighbours_there_Å": "O 1.97, O 2.00, O 2.00, O 2.13", "guest_moves_Å": 1.2, "film's_largest_move_Å": 2.6}, {"top_eV": 1.87, "neighbours_at_the_top_Å": "O 1.94, O 1.99, O 2.08, O 2.57", "next_site_eV": 0.81, "neighbours_there_Å": "O 1.98, O 2.00, O 2.07, O 2.07", "guest_moves_Å": 4.4, "film's_largest_move_Å": 1.1, "lesser_sites_passed": 2}, {"top_eV": 1.01, "neighbours_at_the_top_Å": "O 1.98, O 2.02, O 2.06, O 2.08", "next_site_eV": 0.79, "neighbours_there_Å": "O 1.94, O 1.98, O 1.99, O 2.02", "guest_moves_Å": 0.3, "film's_largest_move_Å": 1.2}, {"top_eV": 1.93, "neighbours_at_the_top_Å": "O 1.93, O 2.00, O 2.03", "next_site_eV": 1.43, "neighbours_there_Å": "O 1.98, O 1.98, O 2.02, O 2.06", "guest_moves_Å": 3.8, "film's_largest_move_Å": 1.5, "lesser_sites_passed": 2}, {"next_site_eV": 1.46, "neighbours_there_Å": "O 1.95, O 1.97, O 2.02, O 2.04", "guest_moves_Å": 3.0, "film's_largest_move_Å": 0.8, "lesser_sites_passed": 1}, {"top_eV": 1.68, "neighbours_at_the_top_Å": "O 1.91, O 1.93, O 1.94", "next_site_eV": 1.09, "guest_moves_Å": 2.0, "film's_largest_move_Å": 2.0, "lesser_sites_passed": 1}], "film's_bonds_changed_at_the_end": {"broken": {"W–O": 2}, "made": {"W–O": 4}}, "lasting_change_in_the_film_eV": -0.27}}}, "doubts": ["Some of these results are doubtful; see the notes after them."], "notes_on_the_results": {"doubts": ["The search in cell 2 was still finding lower chains or sites near its end."]}, "run_times": ["further relaxations at one charge, in r²SCAN at the searches' cutoff, in our DFT code, 2 runs (109 atoms): 3,345 to 9,338 s each on 8 vCPUs (AMD EPYC, Intel Xeon).", "a stretch of the search for hops, in r²SCAN at the searches' cutoff, in our DFT code, 9 runs (109 atoms): 2 to 8,332 s each on 16 vCPUs (AMD EPYC, AMD EPYC 9755, Intel Xeon).", "relaxations of the film with the guest taken out, in r²SCAN at the searches' cutoff, in our DFT code, 4 runs (108 atoms): 402 to 677 s each on 4 vCPUs (AMD EPYC 9755).", "single points in r²SCAN, with the search for lower states, in our DFT code, 10 runs (108 to 109 atoms): 126 to 899 s each on 8 vCPUs (AMD EPYC 9755).", "a stretch of the search for hops, in r²SCAN at the searches' cutoff, in our DFT code, 5 runs (109 atoms): 364 to 1,218 s each on one H100.", "searches for saddles and their ends with a learned potential, and not DFT, 4 runs (109 atoms): 184 to 414 s each on one shared H100.", "saddles from proposed paths, in r²SCAN at the searches' cutoff, in our DFT code, 2 runs (109 atoms): 100 to 166 s each on one H100.", "single points in r²SCAN, then r²SCAN+rVV10, then PBEsol, with the search for lower states, in our DFT code, 6 runs (109 atoms): 188 to 356 s each on 8 vCPUs (AMD EPYC 9755).", "single points in HSE06, then DD-PBE0, with the search for lower states, in our DFT code, 6 runs (109 atoms): 20 to 26 s each on one H100.", "bands that could complete a lower chain, in r²SCAN at the searches' cutoff, in our DFT code (109 atoms): 27 s on one H100."]}